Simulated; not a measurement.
{"fragment": "CH3CH2NHCH3", "formula": "C3H9N", "face": "Ru(0001)", "about": "Part of a network of reactions for the thermal atomic layer deposition of Ru on itself. The slab was cut from the crystal at rev-vdW-DF2's lattice (a = 2.711, c = 4.276 Å), and is 6.4 Å thick, with its lowest 50% of atoms held. In rev-vdW-DF2's tests of this slab with Cl, CO and an adatom, a finer k-mesh than the energies' moved an energy of adsorption by up to 0.01 eV (0.5%), a wider cell (where the site was the same) by 0.01 eV (0.6%), and more held layers by 0.07 eV (3.3%), where the percentages are of those energies' mean size.", "method": "Plane-wave PAW DFT. rev-vdW-DF2 made the structures and vibrations, from starts that learned potentials proposed, and r²SCAN+rVV10, optB88-vdW and RPBE are single points on those structures. optB88-vdW is close kin to rev-vdW-DF2, so their agreement shows little, and RPBE has no dispersion, so it binds large fragments too weakly. A star marks what is adsorbed. Each fragment is alone in its cell on a clean face, where a film that grows is crowded and rough. Energies are electronic, with no zero-point energy unless they say so. The slab is Ru64, with its lowest 32 atoms held, in a cell of 1.02 nm² by 25 Å, with a dipole correction. Its k-mesh is 2×2 shifted for structures and 3×3 shifted for energies, which are extrapolated from a Gaussian smearing of 0.2 eV. Each energy had a search for lower electronic states. rev-vdW-DF2's also tested for a magnet, and the other methods have spin only where it found one. Free molecules and solids were relaxed in rev-vdW-DF2 too, in cells and meshes of their own, and each method has one cutoff for them and the slab. Atoms count as bonded within 1.22 times the sum of their covalent radii plus 0.1 Å, and hollows of different stacking aren't told apart. Wavenumbers are with the slab held still, so by the reduced mass the stretch of a bond to one of its atoms is too low, by up to about half where that atom is much the lighter.", "search": "The learned potential PET-MAD relaxed 112 starts, which were made by docking it at random sites. It then tried 64 changes to the lowest. Another learned potential relaxed 144 more starts. DFT relaxed 3 of the proposed structures.", "known_errors": ["Against 9 binding energies of H, O and small molecules on Ru, Rh and Ir, derived from measurements, the mean absolute error was 0.33 eV (29% of the mean size) in rev-vdW-DF2, 0.49 (43%) in r²SCAN+rVV10, 0.33 (29%) in optB88-vdW and 0.29 (25%) in RPBE. In rev-vdW-DF2, all of them were too strong. RPBE's error is mostly that of NH₃ and two alkanes, which it binds too weakly or not at all. In rev-vdW-DF2, 7 differences between them of over 0.2 eV (0.61 on average) were 25% off, and 100% had the right sign. So rev-vdW-DF2 missed our pass mark (0.2 eV and 25%, with differences under 50% off and 85% right in sign). Trends between faces are barely tested. No measured case had a halogen, a precursor or a large ligand, or was on Mo or a compound.", "A random 75 early fragments were searched again, about three times as hard and from another seed. In rev-vdW-DF2 that found a state over 0.1 eV lower (3% of a mean formation energy) in 6 of them, by at most 0.8 eV. The larger ones among them had had about 50 to 65 starts on PET-MAD, where later ones have 112."], "adsorption_energy_eV": {"reaction": "CH3CH2NHCH3(g) → CH3CH2NHCH3*", "rev-vdW-DF2": -1.42, "r²SCAN+rVV10": -1.64, "optB88-vdW": -1.46, "RPBE": -0.25, "range": "1.39 eV, 117% of their mean size (0.22 eV without RPBE)", "signs": "agree"}, "formation_energy_eV": {"reaction": "3 CH4(g) + NH3(g) → CH3CH2NHCH3* + 3 H2(g)", "rev-vdW-DF2": 1.01, "r²SCAN+rVV10": 1.1, "optB88-vdW": 0.97, "RPBE": 2.65, "range": "1.68 eV, 117% of their mean size (0.13 eV without RPBE)", "signs": "agree"}, "desorption": {"about": "Whole, by detailed balance with an ideal gas, assuming that every collision sticks with no barrier, on 15 sites a nm². It may react sooner. The adsorbate's atoms vibrate harmonically on a rigid slab, with imaginary modes and those under 50 cm⁻¹ raised to that, which understates the entropy of what is loosely bound.", "°C": [200, 300, 400], "rev-vdW-DF2_zero_point_change_on_adsorbing_eV": 0.04, "free_energy_of_adsorption_at_10_Pa_eV": {"rev-vdW-DF2": [-0.1, 0.17, 0.43], "r²SCAN+rVV10": [-0.31, -0.05, 0.21], "optB88-vdW": [-0.14, 0.13, 0.39]}, "log10_rate_constant_per_s": {"rev-vdW-DF2": [3.0, 5.4, 7.2], "r²SCAN+rVV10": [0.7, 3.6, 5.5], "optB88-vdW": [2.5, 5.1, 6.9], "range": [2.3, 1.8, 1.7]}, "unbound_at_this_structure_or_too_weakly_bound_for_a_rate_in": ["RPBE"]}, "in_rev-vdW-DF2": {"bonded": "N to 1 Ru", "bonds_to_the_slab_Å": {"N8–Ru(s)": [2.25]}, "own_bonds_Å": {"C1–C5": 1.51, "C5–N8": 1.49, "N8–C10": 1.48}, "bader_charge_e": 0.1, "bader_charges_e": {"C1": 0.02, "C5": 0.3, "N8": -0.95, "C10": 0.29}, "work_function_eV": {"clean": 5.3, "with_it": 4.13}, "d_band_centre_of_the_bonded_atoms_when_clean_eV": -1.46, "largest_move_of_a_slab_atom_Å": 0.08, "wavenumbers_cm-1": "60 69 73 139 162 192 244 259 306 408 491 758 799 934 975 1013 1039 1106 1143 1157 1261 1318 1345 1386 1388 1409 1413 1431 1432 1441 2795 2854 2895 2905 2961 2983 3010 3029 3257", "poses_and_their_eV_above_it_on_the_structures_mesh": [["N to 1 Ru", 0.0], ["N to 1 Ru", 0.05]], "structure_Å": "C1 0.00 0.00 3.26; H2 -0.72 -0.74 3.65; H3 -0.42 0.39 2.31; H4 0.04 0.85 3.96; C5 1.35 -0.66 3.05; H6 1.24 -1.59 2.47; H7 1.79 -0.93 4.03; N8 2.33 0.20 2.32; H9 3.22 -0.32 2.32; C10 2.57 1.48 3.02; H11 1.71 2.15 2.86; H12 3.46 1.96 2.59; H13 2.72 1.32 4.10; Ru(s) 2.20 0.29 0.08"}, "run_times": ["a search for a fragment's poses with the learned potential PET-MAD (77 atoms): 558 s on 16 vCPUs (AMD EPYC).", "relaxations with a learned potential, and not DFT (77 atoms): 19 s on one shared H100.", "rev-vdW-DF2 relaxation of a slab, 4 runs (64 to 77 atoms): 29 to 269 s each on 16 vCPUs (AMD EPYC).", "rev-vdW-DF2 single point on a slab, with a search for lower electronic states, 3 runs (64 to 77 atoms): 18 to 369 s each on 16 vCPUs (AMD EPYC).", "r²SCAN+rVV10 single point on a slab, with a search for lower electronic states, 2 runs (64 to 77 atoms): 115 to 233 s each on 16 vCPUs (AMD EPYC).", "optB88-vdW single point on a slab, with a search for lower electronic states, 2 runs (64 to 77 atoms): 35 to 68 s each on 16 vCPUs (AMD EPYC).", "RPBE single point on a slab, with a search for lower electronic states, 2 runs (64 to 77 atoms): 31 to 66 s each on 16 vCPUs (AMD EPYC).", "rev-vdW-DF2 force constants of an adsorbate by finite differences in the DFT code, 3 runs (77 atoms): 537 to 639 s each on 16 vCPUs (AMD EPYC, Intel Xeon)."]}